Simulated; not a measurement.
{"title": "First ligand exchange, on α-cristobalite SiO₂(101) with 4.9 single silanols per nm²: AlEt₃ monomer binds at O–H and loses Et as C₂H₆", "sort": "first ligand exchange", "process": "Steps of this sort occur in a precursor's half-cycle of atomic layer deposition. These molecules and this surface are one of many combinations that were calculated for comparison, and need not be a working process.", "equation": "O–H* + AlEt₃ → O–AlEt₂* + C₂H₆", "notation": "A star marks what is bound to the surface. Et is ethyl. AlEt₃ arrives as a monomer. Such compounds can form dimers or chains, and the energies leave out what it takes to part those.", "surface": "α-cristobalite SiO₂(101) with 4.9 single silanols per nm²", "molecules": ["AlEt₃, triethylaluminium", "C₂H₆, ethane"], "series": [{"series": "on several surfaces: AlEt₃ monomer binds at X–H and loses Et as C₂H₆", "what_changes": "the surface", "here": "α-cristobalite SiO₂(101) with 4.9 single silanols per nm²"}, {"series": "on α-cristobalite SiO₂(101) with 4.9 single silanols per nm²: MEt₃ binds at O–H and loses Et as C₂H₆", "what_changes": "the central atom M", "here": "Al (monomer)"}, {"series": "on α-cristobalite SiO₂(101) with 4.9 single silanols per nm²: AlL₃ binds at O–H and loses L as HL", "what_changes": "the ligand L", "here": "Et (monomer)"}, {"series": "on α-cristobalite SiO₂(101) with 4.9 single silanols per nm²: a precursor of Al binds at O–H and loses Et as C₂H₆", "what_changes": "the rest of the precursor", "here": "AlEt₃ monomer"}], "method": {"slab": "The slab was cut from the bulk crystal, with two sheets of tetrahedra. Its lowest layers are held at the bulk's places, and their cut bonds are capped with H. Its top was annealed with the learned potential PET-MAD-S 1.6, and r²SCAN+rVV10 then chose among several forms. The cell has r²SCAN+rVV10's own lattice constants. For this record DFT relaxed all but the 40 held atoms of the slab's 112 (Si₃₂H₁₆O₆₄), in a periodic cell of 12.86 by 12.86 Å at 99° (1.63 nm²) that is 25 Å high.", "dft": "Plane-wave PAW DFT in our DFT code, with a cutoff of 540 eV (around which the plane waves fade out), the Γ point alone, Gaussian smearing of 0.01 eV and a dipole correction. Each gas is one molecule in a box, at the same cutoff. Structures were converged on r²SCAN+rVV10's own forces, to 0.03 eV/Å unless a doubt says otherwise, by our optimiser, in which a learned potential only chooses the next point. Each energy is then a single point with a search for lower electronic states, magnetic ones included. The values in HSE06-D3(BJ), rev-vdW-DF2, RPBE and ωB97M-V are such single points on r²SCAN+rVV10's structures, and not those methods' own minima or saddles. RPBE has no dispersion term, so can put a state that dispersion binds, as it does a large adsorbed molecule, far too high.", "search": "Paths were searched with the potential PET-MAD (PET-MAD-S 1.6, learned from r²SCAN without spin), with D3(BJ) added. From 16 choices of reacting atoms it relaxed 224 poses with the bonds half made, tried to climb from 32 of them to saddles, and drove the bonds from 20 other starts, and found 45 paths, repeats included. The choices were of these sorts: at an OH bonded to one Si, with that group's own hydrogen; at an OH bonded to one Si, with the proton of a neighbour, an OH bonded to one Si; at an OH bonded to one Si, with that group's own hydrogen, from a start that also touches an OH bonded to one Si. A second learned potential made 192 further searches for saddles and relaxed 200 poses of the adsorbed gas. 10 of the lowest paths were then tried in DFT. The record gives one that runs downhill from the gas if there is one, and otherwise the lowest, preferring those without side reactions. Each saddle has a negative curvature in DFT, and was followed down on both sides. A lower path, or another reaction altogether, may exist. Any barrier between the gas and the path's start wasn't searched for in DFT.", "clusters": "A value “on a cluster” is the slab's in ωB97M-V, plus the named method's less ωB97M-V's on C6H19AlOSi, which is cut from each structure around the reacting atoms, with H on its 3 cut bonds. A gas is its own cluster. Those runs are our DFT code's, all-electron and scalar-relativistic, with the functionals in x2c-TZVPPall with added diffuse functions, and with no counterpoise correction. CCSD(T) is on restricted Hartree–Fock orbitals, with a frozen core and frozen natural orbitals, in x2c-TZVPPall, and MP2 adds the step to x2c-QZVPPall with diffuse functions, without extrapolating. Whatever the cluster leaves out, such as most of a molecule's binding by dispersion, stays the hybrid's. As a test of the cut, the change from r²SCAN+rVV10 to ωB97M-V in the barrier differs by 0.03 eV between cluster and slab, or 5% of that value.", "zero_point_terms": "They are harmonic, from the vibrations of 17 atoms at and around the reacting bonds, with all the others held. Each is for r²SCAN+rVV10's own states, and needn't suit a method whose value is between others. None is given for a value whose free molecule isn't wholly among those atoms.", "warnings": "The optimiser's points go through the program's interface for dynamics, which can warn of a trajectory's energy whenever the search jumps to an unrelated structure. A real change of electronic state at a given structure shows against its single point, and is then listed as a doubt."}, "known_errors": ["This sort of step missed our check against measurements. Against 4 measured apparent activation energies, of silanes with silica's OH and of water with Al–CH₃, with zero-point terms added, r²SCAN+rVV10 was off by 0.27 eV on average (31% of their mean size), and too low in 2. On the same structures the error was 0.26 eV (30%) in HSE06-D3(BJ), 0.28 eV (33%) in rev-vdW-DF2, 0.48 eV (56%) in RPBE. Of 5 differences over 0.3 eV between those cases, r²SCAN+rVV10 had the right sign in 3, and was off by 0.45 eV (55%) on average. One reference was measured in supercritical CO₂, and one is our slope through two measured rates. No barrier of a metal precursor, or on a nitride, was checked. As a rough test of energies, one molecule's ligand exchanges in r²SCAN+rVV10 released this share of a whole cycle's measured heat, which includes the film's condensation: 72% for Al₂O₃.", "In 97 random steps of this kind, searched with one potential, a second search with twice the tries found a path more than 0.1 eV lower, or one with no barrier, in 16, where barriers averaged 0.9 eV. Three slower ones hadn't ended, and neither search can find a mechanism that wasn't among its routes.", "On our structures, mostly of non-metals, VASP's single points repeated 133 of r²SCAN+rVV10's barriers to 0.008 eV on average (1% of their mean size), and 159 reaction energies to 0.012 eV (1%). A finer k-mesh moved such values by under 0.01 eV on average (under 1%), and by 0.17 eV at most.", "Energies are electronic ones, extrapolated to no smearing, with no zero-point, thermal or entropy terms and no spin–orbit coupling. They hold for this slab and coverage, and the slab's size wasn't varied for this case."], "reacting_bonds": {"site_and_mechanism": "at an OH bonded to one Si, with that group's own hydrogen", "bonds_to_form": ["H109–C115", "Al113–O105"], "bonds_to_break": ["O105–H109", "Al113–C115"]}, "outcome": "One saddle was found on the path.", "values": [{"quantity": "barrier", "definition": "The energy of the saddle less that of the adsorbed complex. The path itself starts 0.09 eV above the latter, and no barrier between those two was calculated.", "eV": {"r²SCAN+rVV10": 0.54, "CCSD(T) on a cluster": 0.69, "HSE06-D3(BJ)": 0.56, "rev-vdW-DF2": 0.51, "RPBE": 0.41, "ωB97M-V": 0.68}, "agreement": "The slab's 4 methods with dispersion span 0.17 eV, or 31% of r²SCAN+rVV10's value.", "zero_point_term_to_add_eV": {"r²SCAN+rVV10": -0.1}}, {"quantity": "saddle's energy from the gas", "definition": "The energy of the saddle less that of the reactants apart. It's negative where the saddle lies below the gas's level.", "eV": {"r²SCAN+rVV10": -0.8, "CCSD(T) on a cluster": -0.65, "HSE06-D3(BJ)": -0.8, "rev-vdW-DF2": -0.64, "RPBE": 0.39, "ωB97M-V": -0.66}, "agreement": "The slab's 4 methods with dispersion agree on the sign, and span 0.16 eV, or 20% of r²SCAN+rVV10's value. RPBE, without dispersion, has the opposite sign to r²SCAN+rVV10."}, {"quantity": "reverse barrier", "definition": "The energy of the saddle less that of the path's end.", "eV": {"r²SCAN+rVV10": 1.72, "CCSD(T) on a cluster": 1.88, "HSE06-D3(BJ)": 1.72, "rev-vdW-DF2": 1.69, "RPBE": 1.77, "ωB97M-V": 1.86}, "agreement": "The slab's 4 methods with dispersion span 0.17 eV, or 10% of r²SCAN+rVV10's value.", "zero_point_term_to_add_eV": {"r²SCAN+rVV10": -0.12}}, {"quantity": "adsorption energy", "definition": "The energy of the adsorbed complex less that of the reactants apart. It's negative where the gas binds, before it reacts. Only places near the reacting sites were searched.", "eV": {"r²SCAN+rVV10": -1.34, "CCSD(T) on a cluster": -1.35, "HSE06-D3(BJ)": -1.36, "rev-vdW-DF2": -1.15, "RPBE": -0.01, "ωB97M-V": -1.34}, "agreement": "The slab's 4 methods with dispersion agree on the sign, and span 0.21 eV, or 16% of r²SCAN+rVV10's value."}, {"quantity": "reaction energy", "definition": "The energy of the products apart less that of the reactants apart. It's negative where the step releases energy. The surface after was relaxed from this path's end, and may not be in its lowest form.", "eV": {"r²SCAN+rVV10": -2.13, "CCSD(T) on a cluster": -2.18, "HSE06-D3(BJ)": -2.13, "rev-vdW-DF2": -2.01, "RPBE": -1.53, "ωB97M-V": -2.13}, "agreement": "The slab's 4 methods with dispersion agree on the sign, and span 0.12 eV, or 6% of r²SCAN+rVV10's value. RPBE, without dispersion, has the same sign as r²SCAN+rVV10."}, {"quantity": "reaction energy to the lowest product found", "definition": "The same equation's energy, to the lowest product of a separate search over sites and conformers, which a learned potential proposed and DFT relaxed. No path to that product was calculated. This case's series take this value. Its route or site, before it relaxed: at an OH bonded to one Si, with that group's own hydrogen, from a start that also touches an OH bonded to one Si. In it O98 is bonded to Si74 and Al113; O105 is bonded to H109, Si81 and Al113; Al113 is bonded to O98, C129, C122 and O105.", "eV": {"r²SCAN+rVV10": -2.88, "HSE06-D3(BJ)": -2.8, "rev-vdW-DF2": -2.65, "RPBE": -1.91, "ωB97M-V": -2.85}, "agreement": "The slab's 4 methods with dispersion agree on the sign, and span 0.23 eV, or 8% of r²SCAN+rVV10's value. RPBE, without dispersion, has the same sign as r²SCAN+rVV10."}, {"quantity": "reaction energy before anything leaves", "definition": "The energy of the path's end less that of the reactants apart.", "eV": {"r²SCAN+rVV10": -2.51, "CCSD(T) on a cluster": -2.54, "HSE06-D3(BJ)": -2.52, "rev-vdW-DF2": -2.33, "RPBE": -1.38, "ωB97M-V": -2.52}, "agreement": "The slab's 4 methods with dispersion agree on the sign, and span 0.19 eV, or 8% of r²SCAN+rVV10's value. RPBE, without dispersion, has the same sign as r²SCAN+rVV10."}, {"quantity": "desorption energy of what leaves", "definition": "The energy of the products apart less that of the path's end. It includes the surface's relaxation afterwards, and no barrier to it was searched for.", "eV": {"r²SCAN+rVV10": 0.38, "CCSD(T) on a cluster": 0.36, "HSE06-D3(BJ)": 0.38, "rev-vdW-DF2": 0.32, "RPBE": -0.15, "ωB97M-V": 0.39}, "agreement": "The slab's 4 methods with dispersion agree on the sign, and span 0.07 eV, or 18% of r²SCAN+rVV10's value. RPBE, without dispersion, has the opposite sign to r²SCAN+rVV10.", "zero_point_term_to_add_eV": {"r²SCAN+rVV10": -0.04}}], "rate_constants": {"about": "log₁₀ of rates in s⁻¹ over one saddle at one site, by harmonic transition-state theory. Each takes its method's energies, and r²SCAN+rVV10's quantum vibrations of the atoms that the zero-point terms cover, with those under 50 cm⁻¹ raised to that. The spread is that of the methods with dispersion. It isn't the whole error, since tunnelling, other paths, anharmonic motion and the other atoms' entropy are left out. None is given where a barrier is too low for the theory, or from a molecule that the method binds by under 3kT. They haven't been checked against measurements, and aren't rates of growth or etching.", "tables": [{"of": "From the adsorbed complex over the saddle. The molecule can desorb instead, so this doesn't rank gases by how readily they react.", "rates": [{"celsius": 100, "log10_per_second": {"r²SCAN+rVV10": 6.6, "CCSD(T) on a cluster": 4.6, "HSE06-D3(BJ)": 6.3, "rev-vdW-DF2": 7.1, "RPBE": null, "ωB97M-V": 4.7}, "spread_in_decades": 2.5}, {"celsius": 200, "log10_per_second": {"r²SCAN+rVV10": 7.9, "CCSD(T) on a cluster": 6.3, "HSE06-D3(BJ)": 7.7, "rev-vdW-DF2": 8.3, "RPBE": null, "ωB97M-V": 6.4}, "spread_in_decades": 2.0}, {"celsius": 300, "log10_per_second": {"r²SCAN+rVV10": 8.7, "CCSD(T) on a cluster": 7.4, "HSE06-D3(BJ)": 8.6, "rev-vdW-DF2": 9.1, "RPBE": null, "ωB97M-V": 7.5}, "spread_in_decades": 1.7}, {"celsius": 400, "log10_per_second": {"r²SCAN+rVV10": 9.3, "CCSD(T) on a cluster": 8.2, "HSE06-D3(BJ)": 9.2, "rev-vdW-DF2": 9.6, "RPBE": null, "ωB97M-V": 8.3}, "spread_in_decades": 1.4}]}, {"of": "Backwards from the path's end over the saddle. The molecule can desorb instead, so this doesn't rank gases by how readily they react.", "rates": [{"celsius": 100, "log10_per_second": {"r²SCAN+rVV10": -9.7, "CCSD(T) on a cluster": -11.9, "HSE06-D3(BJ)": -9.7, "rev-vdW-DF2": -9.3, "RPBE": null, "ωB97M-V": -11.6}, "spread_in_decades": 2.6}, {"celsius": 200, "log10_per_second": {"r²SCAN+rVV10": -5.1, "CCSD(T) on a cluster": -6.9, "HSE06-D3(BJ)": -5.1, "rev-vdW-DF2": -4.8, "RPBE": null, "ωB97M-V": -6.6}, "spread_in_decades": 2.1}, {"celsius": 300, "log10_per_second": {"r²SCAN+rVV10": -2.1, "CCSD(T) on a cluster": -3.6, "HSE06-D3(BJ)": -2.1, "rev-vdW-DF2": -1.9, "RPBE": null, "ωB97M-V": -3.4}, "spread_in_decades": 1.7}, {"celsius": 400, "log10_per_second": {"r²SCAN+rVV10": 0.0, "CCSD(T) on a cluster": -1.3, "HSE06-D3(BJ)": 0.0, "rev-vdW-DF2": 0.1, "RPBE": null, "ωB97M-V": -1.1}, "spread_in_decades": 1.4}]}]}, "states": {"about": "All of these are r²SCAN+rVV10's, unless a key names another method. An atom's number is its place in the cell, and a bonded neighbour is any atom within about 1.3 times the sum of the covalent radii, which at a saddle can be a mere contact. Energies count from the surface before the step, with any arriving gas far away. An imaginary wavenumber is from DFT's curvature along a direction that the optimiser's model gave, so its size is a lower limit. Stiff vibrations are the harmonic ones above 1300 cm⁻¹, of the atoms around the reacting bonds alone. A slab's gap and edges are those of the whole thin slab at its k-points, surface states and underside included, so they aren't the material's own. Where a molecule has no bound empty level, its LUMO is a state of its box. The dipole is the whole cell's, and is positive where its positive end is on top.", "in_order": [{"state": "the surface before the step", "is": "a minimum", "lengths_Å": {"O105–H109": 0.96}, "stiff_vibrations_per_cm": [3805], "bonded_neighbours_Å": {"O105": "H109 0.96, Si81 1.63", "H109": "O105 0.96"}, "bader_charges_e": {"O105": -1.45, "H109": 0.62}, "gap_eV": {"r²SCAN+rVV10": 6.72, "HSE06-D3(BJ)": 7.77}, "band_edges_from_the_vacuum_eV": {"r²SCAN+rVV10": {"highest_filled": -8.31, "lowest_empty": -1.59}, "HSE06-D3(BJ)": {"highest_filled": -9.17, "lowest_empty": -1.4}}, "dipole_e_Å": -0.08}, {"state": "the arriving gas", "is": "a molecule of AlC₆H₁₅", "lengths_Å": {"Al113–C115": 1.96}, "bonded_neighbours_Å": {"Al113": "C122 1.96, C129 1.96, C115 1.96", "C115": "H120 1.10, H119 1.10, C114 1.53, Al113 1.96"}, "bader_charges_e": {"Al113": 2.32, "C115": -0.7}, "homo_lumo_gap_eV": {"r²SCAN+rVV10": 5.07, "HSE06-D3(BJ)": 5.74}}, {"state": "the adsorbed complex", "is": "a minimum off the path, the lowest that was found with the gas whole, which may lie at another site", "energy_eV": -1.34, "lengths_Å": {"Al113–C115": 1.98, "Al113–O105": 2.0, "Al113–Si81": 3.32}, "bonded_neighbours_Å": {"Si81": "O78 1.60, O85 1.60, O57 1.61, O105 1.66", "O105": "H109 0.98, Si81 1.66, Al113 2.00", "Al113": "C115 1.98, C122 1.98, C129 2.00, O105 2.00", "C115": "H119 1.10, H120 1.10, C114 1.54, Al113 1.98"}, "bader_charges_e": {"Si81": 3.36, "O105": -1.52, "Al113": 2.39, "C115": -0.66, "sum over the atoms from the gas": 0.05}, "gap_eV": {"r²SCAN+rVV10": 3.84, "HSE06-D3(BJ)": 4.68}, "dipole_e_Å": -0.28}, {"state": "the path's start", "is": "a minimum", "energy_eV": -1.25, "lengths_Å": {"H109–C115": 3.02, "Al113–O105": 2.01, "O105–H109": 0.98, "Al113–C115": 1.98}}, {"state": "the saddle", "is": "a saddle", "energy_eV": -0.8, "lengths_Å": {"H109–C115": 1.58, "Al113–O105": 1.93, "O105–H109": 1.12, "Al113–C115": 2.09}, "angles_deg": {"O105–H109–C115": 153, "Al113–C115–H109": 58, "H109–O105–Al113": 67, "C115–Al113–O105": 82}, "imaginary_wavenumber_per_cm": 875, "bonded_neighbours_Å": {"O105": "H109 1.12, Si81 1.63, Al113 1.93", "H109": "O105 1.12, Al113 1.82", "Al113": "H109 1.82, O105 1.93, C122 1.96, C129 1.96, C115 2.09", "C115": "H120 1.10, H119 1.10, C114 1.54, Al113 2.09"}, "bader_charges_e": {"O105": -1.56, "H109": 0.53, "Al113": 2.4, "C115": -0.64}, "gap_eV": {"r²SCAN+rVV10": 4.49, "HSE06-D3(BJ)": 5.3}, "dipole_e_Å": 0.05}, {"state": "the path's end", "is": "a minimum", "energy_eV": -2.51, "lengths_Å": {"H109–C115": 1.09, "Al113–O105": 1.72, "O105–H109": 2.6, "Al113–C115": 2.82}, "bonded_neighbours_Å": {"O105": "Si81 1.59, Al113 1.72", "H109": "C115 1.09", "Al113": "O105 1.72, C122 1.95, C129 1.96", "C115": "H120 1.09, H109 1.09, H119 1.10, C114 1.52"}, "bader_charges_e": {"O105": -1.69, "H109": 0.01, "Al113": 2.4, "C115": 0.01}, "gap_eV": {"r²SCAN+rVV10": 4.74, "HSE06-D3(BJ)": 5.53}, "dipole_e_Å": 0.29}, {"state": "the surface after the step", "is": "a minimum", "lengths_Å": {"Al113–O105": 1.71}, "stiff_vibrations_per_cm": [1437, 1441, 2951, 2990, 3028, 3041], "bonded_neighbours_Å": {"O105": "Si81 1.59, Al113 1.71", "Al113": "O105 1.71, C122 1.95, C129 1.95"}, "bader_charges_e": {"O105": -1.69, "Al113": 2.39}, "gap_eV": {"r²SCAN+rVV10": 4.84, "HSE06-D3(BJ)": 5.62}, "band_edges_from_the_vacuum_eV": {"r²SCAN+rVV10": {"highest_filled": -6.14, "lowest_empty": -1.3}, "HSE06-D3(BJ)": {"highest_filled": -6.75, "lowest_empty": -1.14}}, "dipole_e_Å": 0.25}, {"state": "the leaving gas", "is": "a molecule of C₂H₆", "lengths_Å": {"H109–C115": 1.09}, "bonded_neighbours_Å": {"H109": "C115 1.09", "C115": "H109 1.09, H119 1.09, H120 1.09, C114 1.52"}, "bader_charges_e": {"H109": -0.02, "C115": 0.06}, "homo_lumo_gap_eV": {"r²SCAN+rVV10": 8.37, "HSE06-D3(BJ)": 8.77}}]}, "structures": {"about": "Positions in Å of the reacting groups and the atoms that hold them, with the vacuum along +z. The slab is periodic in its plane, so two bonded atoms may be printed a cell apart. The minima and saddles are r²SCAN+rVV10's.", "the path's start": "Si81 5.07 12.21 12.70; O105 4.93 11.38 14.13; H109 4.91 10.41 14.04; Al113 5.07 11.89 16.07; C114 7.93 11.32 15.79; C115 6.66 10.79 16.48; H116 8.80 10.68 15.95; H117 7.80 11.41 14.71; H118 8.18 12.31 16.16; H119 6.83 10.72 17.56; H120 6.49 9.74 16.17; C121 4.17 14.72 15.53; C122 5.35 13.85 15.99; H123 3.29 14.54 16.17; H124 4.37 15.79 15.57; H125 3.89 14.49 14.50; H126 6.23 14.09 15.38; H127 5.64 14.16 17.01; C128 2.90 9.84 16.31; C129 3.26 11.30 16.64; H130 3.04 9.60 15.25; H131 3.54 9.14 16.85; H132 1.87 9.58 16.57; H133 3.14 11.46 17.72; H134 2.53 11.98 16.18", "the saddle": "Si81 5.07 12.33 12.74; O105 4.89 11.62 14.19; H109 5.72 11.13 14.77; Al113 4.91 12.14 16.05; C114 7.94 11.54 15.68; C115 6.60 10.90 16.06; H116 8.79 10.94 16.00; H117 8.03 11.67 14.59; H118 8.05 12.54 16.11; H119 6.53 10.83 17.16; H120 6.58 9.85 15.77; C121 4.19 14.92 15.63; C122 5.32 14.05 16.19; H123 3.26 14.79 16.20; H124 4.42 15.99 15.66; H125 3.97 14.69 14.58; H126 6.24 14.26 15.63; H127 5.53 14.34 17.22; C128 3.05 9.87 16.39; C129 3.27 11.34 16.79; H130 3.20 9.71 15.32; H131 3.78 9.22 16.87; H132 2.06 9.50 16.66; H133 3.23 11.43 17.88; H134 2.43 11.96 16.44", "the path's end": "Si81 5.05 12.32 12.79; O105 4.85 11.67 14.23; H109 6.43 10.22 15.70; Al113 4.63 12.11 15.87; C114 8.13 11.57 15.67; C115 7.06 10.77 16.40; H116 8.70 12.19 16.36; H117 8.83 10.90 15.18; H118 7.70 12.22 14.91; H119 6.44 11.43 17.03; H120 7.48 10.04 17.09; C121 4.45 15.00 15.57; C122 5.22 13.91 16.35; H123 3.38 14.98 15.78; H124 4.80 16.00 15.80; H125 4.56 14.87 14.49; H126 6.29 14.01 16.14; H127 5.11 14.09 17.43; C128 3.14 9.58 16.25; C129 3.31 11.00 16.80; H130 3.10 9.56 15.15; H131 4.00 8.96 16.49; H132 2.26 9.08 16.64; H133 3.51 10.97 17.88; H134 2.36 11.56 16.73"}, "run_times": ["search for the step's paths with the learned potential PET-MAD and D3(BJ) (134 atoms): 5,648 s on 16 vCPUs (AMD EPYC).", "first guesses at the step's saddles with the learned potential PET-MAD and D3(BJ) (134 atoms): 362 s on 16 vCPUs (Intel Xeon).", "searches for saddles and their ends with a learned potential, and not DFT, 3 runs (134 atoms): 22 to 295 s each on one shared H100.", "turning groups about their bonds, with no energies: 2 s on 4 vCPUs (Intel Xeon).", "relaxations with a learned potential, and not DFT, 2 runs (126 to 134 atoms): 39 to 62 s each on one shared H100.", "checks of the proposed structures with the learned potential PET-MAD and D3(BJ), 2 runs (134 atoms): 45 to 424 s each on 8 vCPUs (AMD EPYC).", "r²SCAN+rVV10 relaxation in our DFT code, with the learned potential PET-MAD choosing the steps, 10 runs (112 to 134 atoms): 32 to 72 s each on 16 vCPUs (AMD EPYC).", "r²SCAN+rVV10 single point in our DFT code, with a search for lower electronic states, 13 runs (112 to 134 atoms): 43 to 75 s each on 16 vCPUs (AMD EPYC).", "r²SCAN+rVV10 relaxation of a molecule in our DFT code, with the learned potential PET-MAD choosing the steps, 3 runs (8 to 22 atoms): 23 to 64 s each on 8 vCPUs (AMD EPYC).", "r²SCAN+rVV10 single point of a molecule in our DFT code, with a search for lower electronic states, 3 runs (8 to 22 atoms): 21 to 40 s each on 8 vCPUs (AMD EPYC).", "r²SCAN+rVV10 search for saddles and their ends in our DFT code, with the learned potential PET-MAD choosing the steps (134 atoms): 1,268 s on 16 vCPUs (AMD EPYC).", "search for the lowest product with the learned potential PET-MAD and D3(BJ) (134 atoms): 508 s on 16 vCPUs (AMD EPYC).", "rev-vdW-DF2 single point in our DFT code, with a search for lower electronic states, 2 runs (112 to 126 atoms): 30 to 55 s each on 16 vCPUs (AMD EPYC).", "RPBE single point in our DFT code, with a search for lower electronic states, 2 runs (112 to 126 atoms): 18 to 36 s each on 16 vCPUs (AMD EPYC).", "HSE06-D3(BJ) single point in our DFT code, with a search for lower electronic states, 2 runs (112 to 126 atoms): 14 to 16 s each on one H200.", "ωB97M-V single point in our DFT code, with a search for lower electronic states, 2 runs (112 to 126 atoms): 26 to 27 s each on one H200.", "rev-vdW-DF2 single point of a molecule in our DFT code, with a search for lower electronic states, 2 runs (8 to 22 atoms): 12 to 24 s each on 8 vCPUs (AMD EPYC).", "RPBE single point of a molecule in our DFT code, with a search for lower electronic states, 2 runs (8 to 22 atoms): 7 to 16 s each on 8 vCPUs (AMD EPYC).", "HSE06-D3(BJ) single point of a molecule in our DFT code, with a search for lower electronic states (22 atoms): 9 s on one H200.", "ωB97M-V single point of a molecule in our DFT code, with a search for lower electronic states (22 atoms): 15 s on one H200.", "HSE06-D3(BJ) single point of a molecule in our DFT code, with a search for lower electronic states (8 atoms): 20 s on 8 vCPUs (AMD EPYC).", "ωB97M-V single point of a molecule in our DFT code, with a search for lower electronic states (8 atoms): 33 s on 8 vCPUs (AMD EPYC).", "rev-vdW-DF2 single points on 4 structures in our DFT code, with a search for lower electronic states (134 atoms): 204 s on 16 vCPUs (AMD EPYC).", "RPBE single points on 4 structures in our DFT code, with a search for lower electronic states (134 atoms): 119 s on 16 vCPUs (AMD EPYC).", "HSE06-D3(BJ) single points on 4 structures in our DFT code, with a search for lower electronic states (134 atoms): 50 s on one H200.", "ωB97M-V single points on 4 structures in our DFT code, with a search for lower electronic states (134 atoms): 123 s on one H200.", "r²SCAN+rVV10 force constants by finite differences in our DFT code, 5 runs (112 to 134 atoms): 131 to 1,079 s each on 16 vCPUs (AMD EPYC).", "r²SCAN+rVV10 force constants by finite differences in our DFT code, 2 runs (8 to 22 atoms): 101 to 1,024 s each on 8 vCPUs (AMD EPYC).", "single points of a molecule or a capped cluster in HSE06-D3(BJ), ωB97M-V, r²SCAN+rVV10, in a triple-zeta basis, in our DFT code, 7 runs (6 to 28 atoms): 5 to 31 s each on 8 vCPUs (AMD EPYC).", "CCSD(T) of a molecule or a capped cluster in a triple-zeta basis, with MP2 in a quadruple-zeta one, in our DFT code, 2 runs (6 to 8 atoms): 6 to 8 s each on 8 vCPUs (AMD EPYC).", "CCSD(T) of a molecule or a capped cluster in a triple-zeta basis, with MP2 in a quadruple-zeta one, in our DFT code, 5 runs (20 to 28 atoms): 51 to 253 s each on 16 vCPUs (AMD EPYC)."]}